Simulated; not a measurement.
{"formula": "Na2ZnS2", "space_group": "Ibam", "property": "surface energy and band edges", "of": {"face": "(1 1 0)", "termination": "Na, with S at 0.91 Å beneath it as cut"}, "method": {"name": "r²SCAN on a slab, with HSE06 for the band edges that are marked so", "program": "dft", "known_error": "In our tests on ten faces, ionisation energies were on average 0.4 eV off in HSE06 and 0.8 in r²SCAN, and up to 1.1 and 1.7 too low (MgO), and seven faces' affinities 0.3 and 0.4 eV off on average, and up to 0.9 and 1.2; the surface energy is untested."}, "notes": ["The band edges are the crystal's own, and leave out the face's states in the gap.", "The cut parts a slightly buckled plane of atoms, and a face that ends in the whole plane can have very different values.", "The cut breaks 15.9 Na–S (2.77 to 2.82 Å) bonds per nm², for the two new faces together.", "The slab is bare and stoichiometric. A learned potential (PET-OMat) chose its cut and starting positions, from which r²SCAN relaxed it, with its middle held. A reconstruction may have been missed.", "The remaining notes are on the crystal's structure and ground state.", "The gap in r²SCAN is typically 20 to 30% too narrow, by our tests."], "caution": "Some of these results are doubtful; see the notes after them.", "structure": {"cell": {"a": 6.377, "b": 11.155, "c": 5.863}, "sites": [["Na", "8j", 0.1532, 0.3578, 0], ["Zn", "4a", 0, 0, 0.25], ["S", "8j", 0.2136, 0.1116, 0]], "relaxed_in": "r²SCAN", "starting_structure": "a calculated one from the Materials Project", "slab": {"atoms": 40, "thickness_A": 22.1, "surface_cell": {"a": 5.86, "b": 7.06, "gamma": 65.5}}}, "values": {"surface_energy_J_per_m2": 0.48, "ionisation_energy_eV": 3.93, "electron_affinity_eV": 0.84, "ionisation_energy_hse06_eV": 4.38, "electron_affinity_hse06_eV": 0.81, "gap_at_face_eV": 2.9, "empty_surface_states_below_conduction_bottom_eV": 0.19, "tensile_surface_stress_averaged_over_directions_N_per_m": 0.2, "outer_atoms_move_out_from_slab_middle_A": {"Na": -0.26}}, "ground_state": {"method": "r²SCAN", "program": "dft", "energy_above_hull_meV_per_atom": 10, "magnetic_order": "none"}, "notes_on_the_results": {"notes": ["The lowest of the face's empty states lies only 1.03 eV under the vacuum level, and so may reach well outside the face.", "Another cut of this face gives 0.51 J/m²."]}, "run_times": {"this_property": ["The learned potential PET-OMat, first guess at the structure, which DFT may not use (10 atoms): 9 s on 4 vCPUs (AMD EPYC).", "The learned potential PET-OMat, screening and relaxations of candidate slabs, 3 runs (at most 128 atoms): from 44 s (1 face) to 4.9 min (14 faces) on 16 vCPUs (Intel Xeon), summing to 6.5 min.", "r²SCAN relaxation in a fixed cell, 8 runs (9 k-points, cell with vacuum): from 8 s (40 atoms, 2 steps) to 33 s (50 atoms, 6 steps) on 16 vCPUs (AMD EPYC), summing to 2.2 min.", "r²SCAN single point, 8 runs: from 7 s (10 atoms, 80 k-points) to 27 s (30 atoms, 16 k-points, cell with vacuum) on 4 vCPUs (AMD EPYC), summing to 1.7 min.", "r²SCAN single point, 7 runs (cell with vacuum): from 9 s (30 atoms, 9 k-points) to 21 s (40 atoms, 16 k-points) on 16 vCPUs (AMD EPYC), summing to 1.7 min.", "r²SCAN single point with band energies, 4 runs (cell with vacuum): from 28 s (40 atoms, 16 k-points, bands at 22 k-points) to 40 s (40 atoms, 16 k-points, bands at 26 k-points) on 16 vCPUs (AMD EPYC), summing to 2.4 min.", "r²SCAN single point with band energies (10 atoms, 32 k-points, bands at 1 k-point): 5 s on 4 vCPUs (AMD EPYC).", "HSE06 single point, 5 runs: from 7 s (10 atoms, 32 k-points) to 40 s (30 atoms, 9 k-points, cell with vacuum) on 16 vCPUs (AMD EPYC), summing to 2.5 min.", "Together these used 4.2 vCPU-hours.", "These runs were for 4 cuts of its faces together."]}}